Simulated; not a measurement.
{"formula": "Sr2TiO4", "space_group": "P2_1/c", "property": "Raman spectrum", "method": {"name": "harmonic modes at Γ, from force constants, Born charges and Raman tensors by perturbation theory in r²SCAN, with Placzek's formula for a powder's areas at 532 nm and 300 K, off resonance", "program": "The DFT code, with our own scripts for the modes, their symmetries and their areas", "known_error": "In our tests on 40 insulators, half of 110 measured Raman lines were met within 1.4%, and nine in ten within 7%; the line of largest area was the one that is measured strongest in 8 of 10 crystals (whose spectra we took from memory), and no efficiency was set against a measured one."}, "notes": ["Strongest means of largest area. Widths aren't calculated, and a narrow line may stand taller.", "Only a few kinds of bond are examined in naming a mode's motion, so it may also stretch others.", "The remaining notes are on the crystal's structure and ground state.", "In a wide-gap oxide of Ti, V, Nb, Ta, Mo or W, the gap in r²SCAN is typically 0 to 15% below the measured edge of absorption, by our tests."], "values": {"lines_allowed_by_symmetry": 42, "strongest_line_cm-1": 778, "strongest_line_percent_of_area": 30, "strongest_line_efficiency_1e-9_per_cm_per_sr": 100, "total_efficiency_1e-9_per_cm_per_sr": 340, "lines": [{"frequency_cm-1": 67, "symmetry": "Bg", "area_percent_of_strongest": "<1", "kinetic_energy_and_motion": "Sr 73%, O 18%"}, {"frequency_cm-1": 85, "symmetry": "Ag", "area_percent_of_strongest": 3, "kinetic_energy_and_motion": "Sr 74%, O 19%"}, {"frequency_cm-1": 90, "symmetry": "Ag", "area_percent_of_strongest": 2, "kinetic_energy_and_motion": "Sr 74%, O 21%"}, {"frequency_cm-1": 101, "symmetry": "Bg", "area_percent_of_strongest": "<1", "kinetic_energy_and_motion": "Sr 79%"}, {"frequency_cm-1": 107, "symmetry": "Ag", "area_percent_of_strongest": 5, "kinetic_energy_and_motion": "Sr 65%, O 23%"}, {"frequency_cm-1": 111, "symmetry": "Bg", "area_percent_of_strongest": 1, "kinetic_energy_and_motion": "Sr 70%, O 15%"}, {"frequency_cm-1": 112, "symmetry": "Ag", "area_percent_of_strongest": 4, "kinetic_energy_and_motion": "Sr 78%"}, {"frequency_cm-1": 115, "symmetry": "Bg", "area_percent_of_strongest": 1, "kinetic_energy_and_motion": "Sr 84%"}, {"frequency_cm-1": 121, "symmetry": "Ag", "area_percent_of_strongest": 11, "kinetic_energy_and_motion": "Sr 72%, O 25%"}, {"frequency_cm-1": 132, "symmetry": "Ag", "area_percent_of_strongest": 6, "kinetic_energy_and_motion": "Sr 82%"}, {"frequency_cm-1": 134, "symmetry": "Bg", "area_percent_of_strongest": 2, "kinetic_energy_and_motion": "Sr 70%, O 19%"}, {"frequency_cm-1": 143, "symmetry": "Ag", "area_percent_of_strongest": 15, "kinetic_energy_and_motion": "Sr 56%, O 34%"}, {"frequency_cm-1": 166, "symmetry": "Bg", "area_percent_of_strongest": 1, "kinetic_energy_and_motion": "Sr 59%, O 30%"}, {"frequency_cm-1": 181, "symmetry": "Ag", "area_percent_of_strongest": 1, "kinetic_energy_and_motion": "O 48%, Ti 30%, Sr 23%; shifts TiO₄ groups"}, {"frequency_cm-1": 184, "symmetry": "Bg", "area_percent_of_strongest": 6, "kinetic_energy_and_motion": "O 73%, Ti 17%"}, {"frequency_cm-1": 191, "symmetry": "Bg", "area_percent_of_strongest": 7, "kinetic_energy_and_motion": "Sr 61%, O 28%"}, {"frequency_cm-1": 196, "symmetry": "Ag", "area_percent_of_strongest": 17, "kinetic_energy_and_motion": "O 54%, Sr 28%, Ti 19%"}, {"frequency_cm-1": 201, "symmetry": "Bg", "area_percent_of_strongest": "<1", "kinetic_energy_and_motion": "O 57%, Sr 31%"}, {"frequency_cm-1": 209, "symmetry": "Ag", "area_percent_of_strongest": 3, "kinetic_energy_and_motion": "O 46%, Ti 29%, Sr 25%; shifts TiO₄ groups"}, {"frequency_cm-1": 216, "symmetry": "Ag", "area_percent_of_strongest": 12, "kinetic_energy_and_motion": "O 90%; turns TiO₄ groups"}, {"frequency_cm-1": 217, "symmetry": "Bg", "area_percent_of_strongest": 2, "kinetic_energy_and_motion": "O 44%, Sr 30%, Ti 26%"}, {"frequency_cm-1": 234, "symmetry": "Bg", "area_percent_of_strongest": "<1", "kinetic_energy_and_motion": "O 70%, Ti 18%"}, {"frequency_cm-1": 247, "symmetry": "Bg", "area_percent_of_strongest": 6, "kinetic_energy_and_motion": "O 86%; turns TiO₄ groups"}, {"frequency_cm-1": 250, "symmetry": "Ag", "area_percent_of_strongest": 4, "kinetic_energy_and_motion": "O 83%; turns TiO₄ groups"}, {"frequency_cm-1": 295, "symmetry": "Ag", "area_percent_of_strongest": 29, "kinetic_energy_and_motion": "O 92%; bends TiO₄ groups"}, {"frequency_cm-1": 322, "symmetry": "Bg", "area_percent_of_strongest": 6, "kinetic_energy_and_motion": "O 87%; bends TiO₄ groups"}, {"frequency_cm-1": 340, "symmetry": "Ag", "area_percent_of_strongest": 17, "kinetic_energy_and_motion": "O 94%; bends TiO₄ groups"}, {"frequency_cm-1": 346, "symmetry": "Bg", "area_percent_of_strongest": 26, "kinetic_energy_and_motion": "O 96%; bends TiO₄ groups"}, {"frequency_cm-1": 355, "symmetry": "Ag", "area_percent_of_strongest": 6, "kinetic_energy_and_motion": "O 88%; bends TiO₄ groups"}, {"frequency_cm-1": 361, "symmetry": "Bg", "area_percent_of_strongest": 5, "kinetic_energy_and_motion": "O 92%; bends TiO₄ groups"}, {"frequency_cm-1": 376, "symmetry": "Bg", "area_percent_of_strongest": "<1", "kinetic_energy_and_motion": "O 88%; bends TiO₄ groups"}, {"frequency_cm-1": 386, "symmetry": "Ag", "area_percent_of_strongest": 4, "kinetic_energy_and_motion": "O 81%, Ti 15%; bends TiO₄ groups"}, {"frequency_cm-1": 392, "symmetry": "Ag", "area_percent_of_strongest": 3, "kinetic_energy_and_motion": "O 86%; bends TiO₄ groups"}, {"frequency_cm-1": 393, "symmetry": "Bg", "area_percent_of_strongest": 2, "kinetic_energy_and_motion": "O 80%; bends TiO₄ groups"}, {"frequency_cm-1": 665, "symmetry": "Ag", "area_percent_of_strongest": "<1", "kinetic_energy_and_motion": "O 65%, Ti 35%; stretches Ti–O antisymmetrically"}, {"frequency_cm-1": 682, "symmetry": "Ag", "area_percent_of_strongest": 3, "kinetic_energy_and_motion": "O 63%, Ti 37%; stretches Ti–O antisymmetrically"}, {"frequency_cm-1": 683, "symmetry": "Bg", "area_percent_of_strongest": "<1", "kinetic_energy_and_motion": "O 65%, Ti 35%; stretches Ti–O antisymmetrically"}, {"frequency_cm-1": 710, "symmetry": "Bg", "area_percent_of_strongest": "<1", "kinetic_energy_and_motion": "O 64%, Ti 36%; stretches Ti–O antisymmetrically"}, {"frequency_cm-1": 736, "symmetry": "Ag", "area_percent_of_strongest": 25, "kinetic_energy_and_motion": "O 74%, Ti 25%; stretches Ti–O"}, {"frequency_cm-1": 759, "symmetry": "Bg", "area_percent_of_strongest": "<1", "kinetic_energy_and_motion": "O 84%, Ti 15%; stretches Ti–O"}, {"frequency_cm-1": 778, "symmetry": "Ag", "area_percent_of_strongest": 100, "kinetic_energy_and_motion": "O 90%; stretches Ti–O"}, {"frequency_cm-1": 783, "symmetry": "Bg", "area_percent_of_strongest": "<1", "kinetic_energy_and_motion": "O 81%, Ti 19%; stretches Ti–O"}], "optical_modes_by_where_symmetry_allows_them": {"Raman": "21Ag + 21Bg", "infrared": "20Au + 19Bu"}, "mean_electronic_permittivity": 3.46}, "measured": ["Measured on Sr2TiO4 (I4/mmm): electronic permittivity 4.5 (powder, infrared reflectivity fit)."], "structure": {"cell": {"a": 5.956, "b": 7.296, "c": 11.12, "beta": 116.27}, "sites": [["Sr", "4e", 0.0107, 0.0014, 0.2974], ["Sr", "4e", 0.2877, 0.6541, 0.5668], ["Ti", "4e", 0.3548, 0.2176, 0.5832], ["O", "4e", 0.1425, 0.1651, 0.1366], ["O", "4e", 0.2648, 0.5175, 0.0547], ["O", "4e", 0.2839, 0.1667, 0.9249], ["O", "4e", 0.3147, 0.7443, 0.7991]], "relaxed_in": "r²SCAN", "starting_structure": "a guess, made by putting other elements into another crystal's structure, and relaxing or resizing it with learned potentials"}, "ground_state": {"method": "r²SCAN", "program": "dft", "energy_above_hull_meV_per_atom": 34, "magnetic_order": "none"}, "notes_on_the_results": {"notes": ["In the vibration at 778 cm⁻¹, with the largest move of an atom taken as 0.1 Å, the first-order changes of length include +0.03 to +0.12 Å for Ti–O (1.78 to 1.83 Å long, and changing most at 1.78) and −0.09 to +0.01 Å for Sr–O (2.40 to 2.83 Å long, and changing most at 2.40).", "For the three strongest lines, the sites with at least 15% of the kinetic energy are: O2 (64%) in the Ag line at 778 cm⁻¹; O1 (30%), O2 (27%), O3 (18%) and O4 (18%) in the Ag line at 295 cm⁻¹; O3 (37%), O2 (27%), O1 (16%) and O4 (16%) in the Bg line at 346 cm⁻¹. An element's sites are numbered in the structure's order.", "A separate calculation of its harmonic spectrum, by frozen waves, found no imaginary mode at its own wavevectors.", "The remaining notes are on the crystal's structure and ground state.", "The crystal lies 34 meV per atom above another structure of this formula, a measured one (COD 1517788) in space group I4/mmm."]}, "run_times": {"this_property": ["r²SCAN DFPT Γ-point phonons, permittivity and Born charges with their ground state (28 atoms, 24 k-points, further k-points of its own for the field's response): 80 s on 16 vCPUs (AMD EPYC).", "r²SCAN DFPT Raman tensors and χ⁽²⁾ with their ground state (28 atoms, 18 k-points, further k-points of its own for the field's response): 4.0 min on 16 vCPUs (AMD EPYC).", "Together these used 85 vCPU-minutes."]}}